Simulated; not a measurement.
{"formula": "RbNaCd2Cl6", "space_group": "C2/c", "property": "electric field gradients and quadrupole couplings", "method": {"name": "r²SCAN+rVV10", "program": "dft", "known_error": "In our tests on 74 crystals, 83 quadrupole couplings of various elements lay typically 10% from the measured ones, and within 25% four times in five, though small ones can be far off."}, "notes": ["The gradients are for atoms at rest. Vzz is the tensor's principal value of largest size. A coupling is the size of eQVzz/h, for the isotope's tabulated quadrupole moment Q (Stone, IAEA, INDC(NDS)-0833, 2021). A site's number counts its element's sites in the structure's order.", "The remaining notes are on the crystal's structure and ground state.", "The gap of a halide in r²SCAN+rVV10 is typically 25 to 35% too narrow, by our tests."], "caution": "Some of these results are doubtful; see the notes after them.", "structure": {"cell": {"a": 12.993, "b": 13.282, "c": 7.123, "beta": 95.61}, "sites": [["Rb", "4e", 0, 0.0907, 0.25], ["Na", "4e", 0, 0.7226, 0.25], ["Cd", "8f", 0.1862, 0.4101, 0.2875], ["Cl", "8f", 0.1123, 0.2766, 0.0877], ["Cl", "8f", 0.1252, 0.1106, 0.6599], ["Cl", "8f", 0.1342, 0.4263, 0.6191]], "relaxed_in": "r²SCAN+rVV10", "starting_structure": "a calculated one from the Alexandria database"}, "values": {"sites": {"Rb": {"Vzz_1e21_V_per_m2": -3.29, "asymmetry": 0.65, "isotope": "87Rb", "quadrupole_coupling_size_MHz": 10.6, "highest_NQR_line_MHz": 5.67}, "Na": {"Vzz_1e21_V_per_m2": -0.76, "asymmetry": 0.15, "isotope": "23Na", "quadrupole_coupling_size_MHz": 1.91, "highest_NQR_line_MHz": 0.959}, "Cd": {"Vzz_1e21_V_per_m2": -6.59, "asymmetry": 0.86}, "Cl1": {"Vzz_1e21_V_per_m2": 12.6, "asymmetry": 0.2, "Vzz_axis": "towards a neighbouring Cd", "isotope": "35Cl", "quadrupole_coupling_size_MHz": 25.0, "highest_NQR_line_MHz": 12.6}, "Cl2": {"Vzz_1e21_V_per_m2": 10.4, "asymmetry": 0.12, "Vzz_axis": "towards a neighbouring Cd", "isotope": "35Cl", "quadrupole_coupling_size_MHz": 20.6, "highest_NQR_line_MHz": 10.3}, "Cl3": {"Vzz_1e21_V_per_m2": -10.4, "asymmetry": 0.93, "Vzz_axis": "at 90° to its shortest bond (to Cd)", "isotope": "35Cl", "quadrupole_coupling_size_MHz": 20.6, "highest_NQR_line_MHz": 11.7}}}, "ground_state": {"method": "r²SCAN+rVV10", "program": "dft", "energy_above_hull_meV_per_atom": 111, "magnetic_order": "none"}, "notes_on_the_results": {"notes": ["By Löwdin's projections, Cl1's p orbital along the axis of Vzz holds 1.80 electrons, and the two across it 1.97 each on average; Cl2's p orbital along the axis of Vzz holds 1.83 electrons, and the two across it 1.96 each on average; Cl3's p orbital along the axis of Vzz holds 1.98 electrons, and the two across it 1.86 each on average. These counts move charge from anions to cations, so they compare only between sites with like neighbours, and to about 0.03 electron. In our tests an imbalance of under 0.2 electron followed the gradient poorly.", "Where the asymmetry is near 1, Vzz's sign and axis say little."]}, "run_times": {"this_property": ["r²SCAN+rVV10 single point with electric field gradients (20 atoms, 64 k-points): 28 s on 16 vCPUs (Intel Xeon).", "r²SCAN+rVV10 single point (20 atoms, 64 k-points): 37 s on 16 vCPUs (Intel Xeon).", "Together these used 17 vCPU-minutes."]}}